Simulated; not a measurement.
{"formula": "Hf6CuSb2", "space_group": "P-62m", "property": "Mössbauer parameters", "of": {"nucleus": "121Sb"}, "method": {"name": "r²SCAN", "program": "dft", "known_error": "In our tests its isomer shifts missed 16 measured ones by 0.5 mm/s on average, and its quadrupole couplings missed 83 measured ones of various elements, three of them Sb's, by 10% in the median."}, "notes": ["The parameters are for atoms at rest. Velocities are for the γ ray of 37.13 keV. The coupling is eQVzz, for the ground level's tabulated quadrupole moment Q of −543 mb (Stone, IAEA, INDC(NDS)-0833, 2021).", "The isomer shift is against InSb, from the density at the nucleus by a straight line that is fitted to the measured shifts of 16 sites. In our tests that line put InSb itself at +0.47 mm/s, and not at zero. How well it ranks similar crystals hasn't been tested.", "Spin–orbit coupling is left out, which can move the gradients at and beside Hf and Sb. In our tests it moved some heavy elements' by next to nothing, and Bi's in Bi₂Se₃ by over half."], "structure": {"cell": {"a": 7.616, "c": 3.715}, "sites": [["Hf", "3f", 0.3996, 0, 0], ["Hf", "3g", 0.7592, 0, 0.5], ["Cu", "1a", 0, 0, 0], ["Sb", "2d", "1/3", "2/3", 0.5]], "relaxed_in": "r²SCAN", "starting_structure": "a calculated one from the Alexandria database"}, "values": {"sites": {"Sb": {"isomer_shift_mm_per_s": 2.41, "quadrupole_coupling_mm_per_s": -0.38, "Vzz_1e21_V_per_m2": 0.87, "asymmetry": 0, "Vzz_axis": "along c"}}}, "ground_state": {"method": "r²SCAN", "program": "dft", "energy_above_hull_meV_per_atom": 0, "magnetic_order": "none"}, "notes_on_the_results": {"notes": ["By Löwdin's projections, Sb's valence shell holds 1.42 s and 3.70 p electrons, of which the p orbital along the axis of Vzz holds 1.21 electrons, and the two across it 1.24 each on average. These counts move charge from anions to cations, so they compare only between sites with like neighbours, and to about 0.03 electron. In our tests an imbalance of under 0.2 electron followed the gradient poorly. In a few test crystals an s electron was worth about −19 mm/s of shift, and a p electron +1."]}, "run_times": {"this_property": ["r²SCAN single point with electric field gradients (9 atoms, 2,662 k-points): 43 s on 16 vCPUs (AMD EPYC).", "r²SCAN single point with electric field gradients (9 atoms, 1,377 k-points): 83 s on 4 vCPUs (AMD EPYC).", "r²SCAN single point (9 atoms, 637 k-points): 63 s on 4 vCPUs (AMD EPYC).", "Together these used 21 vCPU-minutes."]}}